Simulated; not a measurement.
{"formula": "PbAl2Ti2O8", "space_group": "P-3", "property": "Bader charges", "method": {"name": "r²SCAN, with Bader's analysis of the density", "program": "our DFT code", "known_error": "In our tests on over 100 crystals, our DFT code's and VASP's mean charges of an element differed by 0.01 e in the median, and by about 0.3 e at most, in perchlorates, where our DFT code's match a calculation with all the electrons."}, "notes": ["Sites are numbered by element in the order of the structure's list, and are given only where an element's atoms differ by 0.05 e or more.", "A Bader charge is not an oxidation state: in a salt it's usually smaller, and in an alloy it also counts how the atoms share the space.", "Our own script averages the atoms' charges, and gives any maximum of the density on a bond between two like atoms of a non-metal or metalloid to those atoms.", "The values leave out spin–orbit coupling.", "The remaining notes are on the crystal's structure and ground state.", "In a wide-gap oxide of Ti, V, Nb, Ta, Mo or W, the gap in r²SCAN is typically 0 to 15% below the measured edge of absorption, by our tests.", "With spin–orbit coupling a gap in r²SCAN is usually too narrow, so it needn't be nearer the real one than the gap without."], "values": {"mean_charges_e": {"Pb": 1.53, "Al": 2.57, "Ti": 2.27, "O": -1.4}, "charges_of_unlike_sites_e": {"O1": -1.35, "O2": -1.41}, "mean_basin_volumes_Å3": {"Pb": 22.4, "Al": 3.6, "Ti": 8.4, "O": 18.1}}, "structure": {"cell": {"a": 5.474, "c": 7.727}, "sites": [["Pb", "1a", 0, 0, 0], ["Al", "2d", "1/3", "2/3", 0.272], ["Ti", "2d", "1/3", "2/3", 0.7235], ["O", "2d", "1/3", "2/3", 0.4966], ["O", "6g", 0.0069, 0.3928, 0.1945]], "relaxed_in": "r²SCAN", "starting_structure": "a calculated one, made by putting other elements into a structure from the Materials Project or the Crystallography Open Database and relaxing it with the learned potential PET-OMat"}, "ground_state": {"method": "r²SCAN", "program": "our DFT code", "energy_above_hull_meV_per_atom": 86, "magnetic_order": "none"}, "notes_on_the_results": {"notes": ["The basins leave out 4% of the cell, where the density is under 0.001 electrons per bohr³."]}, "run_times": {"this_property": ["Our DFT code, r²SCAN single point with Bader charges (13 atoms, 192 k-points): 21 s on 4 vCPUs (Intel Xeon)."]}}